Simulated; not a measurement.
{"title": "The residual resistivity of amorphous AuAl", "composition, at.%": {"Au": 50.0, "Al": 50.0}, "the perfect crystal": "AuAl (space group P2_1/m), P2_1/m (11)", "series": ["The residual resistivity of amorphous Au–Al", "The residual resistivity of AuAl (space group P2_1/m) as it loses its order", "The residual resistivity of amorphous aluminides"], "method": "The Kubo–Greenwood formula, summed by our own script on the levels and velocities of plane-wave PAW DFT in VASP 6.6.1, in r²SCAN, PBEsol and LDA, all on structures that PBEsol relaxed at 400 eV on 2×2×2 k-points. Each method has one self-consistent run on each cell, on 8 other inequivalent k-points, at 400 eV, with a Gaussian smearing of 0.1 eV and the PBE PAW datasets Al and Au. The runs have no spin, and no moments were tried. A periodic cell conducts perfectly by itself, so each one's conductivity, as a mean over directions, was summed with an added scattering rate η of 0.1 to 0.5 eV (a Lorentzian's half width), and fitted to 1/(ρ + aη) + cη. The result is the cells' mean ρ, and the extrapolation is our own. The atoms are at rest, so it leaves out phonons, as well as grain boundaries, surfaces, spin–orbit coupling and localisation beyond the cell.", "structures found by": "Three glasses of 140 atoms in a cube were quenched on the learned potential PET-MAD-XS, which has no spin, with every mass set to 40 u. Each random packing was held at 2400 K for 4 ps, cooled to 720 K at a fixed volume, in 20 ps, and then further at zero pressure. The learned potential PET-MAD relaxed its atoms, and PBEsol then relaxed those and its volume. That is a far faster quench than any real one, and a deposited film may be less dense, differently ordered, partly crystalline or of several phases.", "our tests": "We haven't tested the size of the glass's cell, or the speed of its quench.", "lab check": "This method missed its lab check on glasses. r²SCAN (or PBEsol, for one with moments) was off by a factor of 1.5 on average, where our limit for passing is 1.35, against the measured resistivities of 14 amorphous alloys of transition metals with Si, Al or N. It was too low for 12 of them, and sevenfold too low for the richest in Si. It also put two of Ti with Si in the wrong order, among three pairs that differ only in composition. All were of two elements, only one had N, and none had Cu, Ru, Rh, Ir, B, C, O or two transition metals.", "results": {"r²SCAN": {"the residual resistivity, in µΩ·cm": 93.0, "the same from each cell alone, µΩ·cm": [103, 86.0, 89.5], "the same from η of 0.2 to 0.6 eV, µΩ·cm": 95.9, "states at the Fermi level, per eV and atom": 0.27, "the perfect crystal's states there": 0.23, "energy over the perfect crystal, eV per atom": 0.113}, "PBEsol": {"the residual resistivity, in µΩ·cm": 85.8, "the same from each cell alone, µΩ·cm": [94.3, 82.0, 81.1], "the same from η of 0.2 to 0.6 eV, µΩ·cm": 88.4, "states at the Fermi level, per eV and atom": 0.29, "the perfect crystal's states there": 0.24, "energy over the perfect crystal, eV per atom": 0.113}, "LDA": {"the residual resistivity, in µΩ·cm": 85.0, "the same from each cell alone, µΩ·cm": [93.8, 81.8, 79.4], "the same from η of 0.2 to 0.6 eV, µΩ·cm": 87.6, "states at the Fermi level, per eV and atom": 0.29, "the perfect crystal's states there": 0.24, "energy over the perfect crystal, eV per atom": 0.118}}, "the methods' range, as % of their mean": 9, "each element's rough share of the states at the Fermi level within the atoms' spheres, in r²SCAN, %": {"Au": 75, "Al": 25}, "the relaxed cells, in PBEsol": {"density, g/cm³": 10.7, "the perfect crystal's density, g/cm³": 11.0, "swelling over the perfect crystal with as many atoms, % by volume (unsure by 0.5 points or more)": 2.5, "shortest and typical distance from an atom of the first element to the nearest of the second, Å": {"Al–Al": [2.66, 2.87], "Al–Au": [2.45, 2.56], "Au–Au": [2.7, 2.84]}}, "the first cell": {"vectors, Å": [[13.473, 0.0, 0.0], [0.0, 13.473, 0.0], [0.0, 0.0, 13.473]], "atoms, Å": [["Al", 12.86, 5.93, 5.58], ["Al", 6.74, 1.15, 1.3], ["Al", 4.33, 7.3, 4.73], ["Al", 7.49, 11.97, 13.32], ["Al", 5.63, 11.47, 7.84], ["Al", 5.64, 10.09, 10.61], ["Al", 6.19, 7.97, 13.41], ["Al", 12.26, 9.22, 8.63], ["Al", 4.89, 3.75, 9.83], ["Al", 13.46, 0.41, 0.77], ["Al", 0.13, 6.63, 8.28], ["Al", 4.73, 1.24, 12.81], ["Al", 5.43, 3.41, 5.63], ["Al", 10.37, 3.13, 2.98], ["Al", 8.27, 5.98, 13.25], ["Al", 8.79, 3.18, 11.99], ["Al", 4.08, 7.29, 11.02], ["Al", 8.87, 5.75, 6.02], ["Al", 2.59, 0.63, 2.66], ["Al", 10.0, 11.12, 10.5], ["Al", 9.23, 10.87, 2.01], ["Al", 10.29, 0.45, 13.16], ["Al", 12.45, 10.18, 2.23], ["Al", 0.93, 10.88, 6.89], ["Al", 3.5, 9.41, 13.32], ["Al", 12.11, 0.65, 3.48], ["Al", 11.35, 9.27, 5.88], ["Al", 5.48, 9.46, 5.92], ["Al", 2.28, 12.22, 0.08], ["Al", 7.45, 0.62, 4.93], ["Al", 12.55, 1.8, 11.98], ["Al", 6.64, 6.48, 8.7], ["Al", 2.73, 12.39, 10.57], ["Al", 8.79, 10.32, 5.44], ["Al", 12.35, 2.05, 5.93], ["Al", 1.02, 0.43, 4.96], ["Al", 7.33, 3.66, 2.49], ["Al", 6.23, 13.01, 10.77], ["Al", 8.89, 8.52, 9.46], ["Al", 12.93, 11.2, 13.2], ["Al", 10.98, 12.44, 6.16], ["Al", 13.04, 7.73, 3.44], ["Al", 1.28, 3.61, 5.28], ["Al", 3.97, 5.41, 2.51], ["Al", 2.21, 6.69, 6.4], ["Al", 1.9, 7.49, 1.78], ["Al", 8.32, 12.47, 7.16], ["Al", 11.66, 4.99, 9.47], ["Al", 10.63, 7.17, 1.98], ["Al", 2.62, 4.12, 0.2], ["Al", 5.32, 4.78, 12.58], ["Al", 7.02, 7.05, 3.6], ["Al", 2.31, 2.27, 11.34], ["Al", 10.17, 3.5, 7.64], ["Al", 13.04, 4.98, 1.67], ["Al", 3.89, 8.69, 8.33], ["Al", 2.77, 0.22, 8.21], ["Al", 6.62, 9.89, 3.3], ["Al", 8.87, 0.39, 9.86], ["Al", 12.04, 11.92, 8.89], ["Al", 3.04, 9.81, 3.28], ["Al", 0.13, 0.8, 9.5], ["Al", 10.72, 7.69, 12.54], ["Al", 2.07, 4.1, 8.57], ["Al", 12.47, 4.56, 12.41], ["Al", 5.95, 0.9, 8.18], ["Al", 7.32, 3.93, 7.96], ["Al", 9.32, 0.34, 2.66], ["Al", 0.88, 8.46, 11.78], ["Al", 4.84, 12.86, 3.86], ["Au", 10.13, 5.33, 11.57], ["Au", 0.22, 3.29, 10.26], ["Au", 4.92, 5.08, 7.57], ["Au", 12.04, 9.61, 11.47], ["Au", 3.21, 1.82, 4.88], ["Au", 8.92, 8.75, 3.41], ["Au", 0.61, 10.64, 9.72], ["Au", 10.08, 10.56, 7.9], ["Au", 11.15, 7.42, 9.92], ["Au", 5.05, 3.18, 1.04], ["Au", 11.21, 13.42, 10.8], ["Au", 1.18, 1.99, 7.34], ["Au", 13.27, 13.12, 7.05], ["Au", 4.79, 8.16, 2.42], ["Au", 3.08, 11.13, 8.28], ["Au", 2.24, 1.58, 0.3], ["Au", 13.02, 3.07, 3.47], ["Au", 9.02, 2.33, 0.98], ["Au", 10.01, 1.16, 4.98], ["Au", 2.76, 6.51, 8.89], ["Au", 4.45, 12.91, 1.36], ["Au", 8.84, 8.46, 0.57], ["Au", 7.92, 3.42, 5.28], ["Au", 6.32, 5.8, 1.43], ["Au", 3.75, 6.77, 0.06], ["Au", 7.68, 11.43, 9.42], ["Au", 6.61, 7.71, 10.91], ["Au", 7.69, 0.82, 12.38], ["Au", 11.35, 12.49, 1.65], ["Au", 5.79, 10.31, 0.87], ["Au", 6.5, 7.06, 6.07], ["Au", 6.65, 11.63, 5.29], ["Au", 12.05, 2.49, 0.86], ["Au", 0.6, 12.47, 2.82], ["Au", 7.19, 12.38, 2.5], ["Au", 8.29, 1.53, 7.42], ["Au", 6.47, 9.01, 8.27], ["Au", 12.74, 8.15, 0.74], ["Au", 9.15, 5.69, 8.67], ["Au", 2.39, 3.31, 2.63], ["Au", 11.0, 1.05, 8.03], ["Au", 13.0, 4.24, 7.44], ["Au", 0.49, 9.98, 4.27], ["Au", 4.29, 1.14, 10.27], ["Au", 0.55, 13.03, 11.75], ["Au", 2.93, 9.16, 5.92], ["Au", 10.7, 2.75, 10.28], ["Au", 10.48, 4.86, 0.9], ["Au", 3.0, 4.82, 11.17], ["Au", 3.95, 2.47, 7.6], ["Au", 4.56, 11.75, 12.26], ["Au", 1.11, 5.74, 3.63], ["Au", 9.07, 8.16, 6.85], ["Au", 0.16, 8.41, 6.55], ["Au", 3.02, 9.62, 10.77], ["Au", 7.08, 2.33, 10.08], ["Au", 10.91, 11.01, 4.08], ["Au", 2.67, 11.82, 4.82], ["Au", 10.11, 11.2, 13.04], ["Au", 8.05, 9.85, 11.8], ["Au", 7.21, 4.99, 10.94], ["Au", 5.71, 1.93, 3.58], ["Au", 10.83, 7.1, 4.65], ["Au", 8.99, 5.39, 3.33], ["Au", 4.53, 13.25, 6.41], ["Au", 3.51, 4.94, 5.0], ["Au", 1.46, 10.07, 1.24], ["Au", 0.36, 6.17, 10.68], ["Au", 0.96, 6.02, 13.31], ["Au", 10.89, 4.17, 5.28]]}, "run_times": ["melting and quenching, on the learned potential PET-MAD-XS, 3 runs (140 atoms): 860 to 1,122 s each on 4 vCPUs (AMD EPYC, Intel Xeon).", "relaxations with the learned potential PET-MAD, and not DFT, 4 runs (140 to 200 atoms): 20 to 67 s each on 4 vCPUs (AMD EPYC).", "PBEsol relaxation, in VASP, 8 runs (140 to 200 atoms): 241 to 2,608 s each on 32 vCPUs (AMD EPYC).", "r²SCAN single point with optical matrix elements, in VASP, 6 runs (140 to 200 atoms): 930 to 2,364 s each on 32 vCPUs (AMD EPYC, Intel Xeon).", "PBEsol single point with optical matrix elements, in VASP, 6 runs (140 to 200 atoms): 458 to 1,933 s each on 32 vCPUs (AMD EPYC, Intel Xeon).", "LDA single point with optical matrix elements, in VASP, 6 runs (140 to 200 atoms): 668 to 1,805 s each on 32 vCPUs (AMD EPYC)."]}